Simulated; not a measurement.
{"formula": "WMo3Te2Se4S2", "space_group": "P3m1", "property": "orbital make-up of the electronic states", "method": {"name": "r²SCAN+rVV10, with Löwdin's projections of the states", "program": "our DFT code", "known_error": "In our tests on 61 crystals, our DFT code and VASP agreed within 0.05 eV on a centre and 1 point on a share nine times in ten, but another choice of orbitals often changes a share by 10 to 60% of itself, and typically moves a centre by 0.1 eV, or by 0.3 for an early metal's d and 0.7 for a metal's p."}, "notes": ["Our DFT code projects the states on free atoms' orbitals, made orthogonal by Löwdin's method, and our own script averages over energy, so counts and shares are approximate.", "A shell's centre is the mean energy of the middle 80% of its filled states, over all its element's atoms, and its marks are the means around their 10% and 90% points. Its count includes its share of the bonds, so a formally empty shell has one too.", "Energies are from the Fermi level, and states are counted down to −17 eV. A shell may have gaps between its marks, so its centre is a mean and needn't be a level. Weight in a distant band can pull a mark far out, and the centre too.", "Densities of states are of both spins, and are converged to about 5%, except beside narrow peaks and in dips. Those at the Fermi level are averaged over about 0.1 eV, so beside a steep edge they take in its tail.", "The rest of the states lies in shells that aren't named, such as most elements' outer s, or in no orbital, as between the atoms. Most metals' empty p shells aren't projected on, so their neighbours' counts and shares take in part of that weight.", "These states are calculated without spin–orbit coupling, which would split Se 4p, Te 5p and W 5d."], "caution": "The crystal's structure or ground state is in some doubt; see the notes after the results.", "values": {"filled_shells": {"W 5d": {"electrons_per_atom": 5.3, "centre_eV": -2.49, "lower_mark_eV": -7.0, "upper_mark_eV": -0.5}, "Mo 4d": {"electrons_per_atom": 5.2, "centre_eV": -3.51, "lower_mark_eV": null, "upper_mark_eV": -1.3}, "Te 5s": {"electrons_per_atom": 1.8, "centre_eV": -11.44, "lower_mark_eV": -13.3, "upper_mark_eV": -5.6}, "Te 5p": {"electrons_per_atom": 4.1, "centre_eV": -3.46, "lower_mark_eV": -6.5, "upper_mark_eV": -0.8}, "Se 4p": {"electrons_per_atom": 4.2, "centre_eV": -3.81, "lower_mark_eV": -6.0, "upper_mark_eV": -1.7}, "S 3p": {"electrons_per_atom": 4.3, "centre_eV": -4.36, "lower_mark_eV": -6.4, "upper_mark_eV": -2.3}}, "states_at_the_fermi_level_per_eV_per_atom": 0.062, "mean_states_per_eV_per_atom_in_ranges_from_the_fermi_level": {"−1.5 to 0 eV": 0.41, "−0.3 to 0 eV": 0.15, "0 to 0.3 eV": 0.032, "0 to 1.5 eV": 0.44}, "shares_at_the_fermi_level_percent": {"Te 5p": 56, "Mo 4d": 25, "W 5d": 11, "S 3p": 3, "the rest": 5}, "states_at_the_fermi_level_per_eV_per_atom_of_its_element": {"W 5d": 0.079, "Mo 4d": 0.062, "Te 5s": 0.0, "Te 5p": 0.21, "Se 4p": 0.0, "S 3p": 0.011}}, "structure": {"cell": {"a": 3.326, "c": 26.427}, "sites": [["W", "1a", 0, 0, 0], ["Mo", "1a", 0, 0, 0.4913], ["Mo", "1b", "1/3", "2/3", 0.2526], ["Mo", "1b", "1/3", "2/3", 0.7383], ["Te", "1b", "1/3", "2/3", 0.0715], ["Te", "1b", "1/3", "2/3", 0.9285], ["Se", "1a", 0, 0, 0.6758], ["Se", "1a", 0, 0, 0.8007], ["Se", "1b", "1/3", "2/3", 0.4288], ["Se", "1b", "1/3", "2/3", 0.5537], ["S", "1a", 0, 0, 0.1955], ["S", "1a", 0, 0, 0.3097]], "relaxed_in": "r²SCAN+rVV10", "starting_structure": "a calculated one from the Alexandria database"}, "ground_state": {"method": "r²SCAN+rVV10", "program": "our DFT code", "energy_above_hull_meV_per_atom": 79, "magnetic_order": "none"}, "notes_on_the_results": {"notes": ["Part of Mo 4d lies far down, among the s bands, which pull its lower mark down to −8.2 eV, so that isn't given as a value.", "Within 1.5 eV of the Fermi level the density of states, per eV and atom and averaged over about 0.1 eV, is highest (1.07) at +1.20 eV. Within 1.5 eV of the Fermi level it is lowest (0.032) at +0.10 eV.", "The remaining notes are on the crystal's structure and ground state.", "Another structure of this formula, one from the Materials Project in space group P3m1 too but with its atoms arranged differently, lies 20 meV per atom below the crystal.", "The ground state's bands, in r²SCAN+rVV10, touch or overlap only slightly, and that functional can close a real gap."]}, "run_times": {"this_property": ["Our DFT code, r²SCAN+rVV10 single point with density of states (12 atoms, 432 k-points, 1,587-point k-mesh for the density of states): 56 s on 16 vCPUs (AMD EPYC)."]}}